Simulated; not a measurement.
{"formula": "Pd2ZnAl4", "space_group": "P4/mmm", "property": "optical response and colour of a metal", "method": {"name": "r²SCAN", "program": "dft", "known_error": "In our tests on 21 metals, its reflectance near 633 nm missed the measured one by 4 percentage points in the median, but by 19 to 28 in copper, TiN and AuAl₂, and in an earlier test by 38 in VN."}, "notes": ["The spectrum is that of independent particles, without local fields or spin–orbit coupling. The free electrons' damping isn't calculated, but taken as 0.1 eV. The transitions between bands are smeared by 0.1 eV, and their lifetimes, which would smooth peaks and dips, are left out.", "A reflectance is a flat surface's at normal incidence, and the colour is that of its mirror reflection in daylight. They and ε are means over polarisations. The film is free-standing and has that mean ε, and the sunlight is AM1.5G. The sphere is far smaller than the wavelength, and a value for a range is a mean over photon energy. The dip is the lowest clear local minimum from 390 to 750 nm, and its place is only rough.", "The lowest plasmon is taken as the first energy at which ε₁ rises through zero with an ε₂ under 2, or under 5 if that zero is sharp. The strongest peak of energy loss can lie far higher. Over 8 eV ε₁ often grazes zero, so the plasmon can be many eV wide, and another zero could have counted. Its energy hasn't been tested against measurement."], "values": {"unscreened_plasma_energy_of_free_electrons_eV": 6.84, "least_unscreened_plasma_energy_over_polarisations_eV": 6.66, "polarisation_of_plasmon_and_onset": "none, as they are those of the mean ε", "lowest_plasmon_eV": 16.59, "interband_onset_eV": null, "reflectance_percent": {"450 nm": 59, "550 nm": 53, "633 nm": 48, "650 nm": 48}, "permittivity_at_633_nm": {"ε1": 0.94, "ε2": 16}, "dip_in_reflectance": {"wavelength_nm": 650, "reflectance_percent": 48}, "interband_ε2": {"0.5 eV": 50, "0.75 eV": 20, "1 eV": 18, "1.25 eV": 16, "1.5 eV": 13, "2 eV": 16, "3 eV": 14, "5 eV": 5.6}, "colour_CIELAB": {"L*": 78, "a*": -3, "b*": -5, "C*": 6}, "sunlight_absorbed_by_an_opaque_piece_percent": 34, "daylight_through_a_10_nm_film_percent": 23, "width_of_hyperbolic_range_eV": 0.0, "absorption_of_a_small_sphere_in_water_um2_per_um3": {"400 to 700 nm": 15, "700 to 1350 nm": 6.2}, "mean_interband_ε2_from_800_to_2500_nm": 21}, "structure": {"cell": {"a": 4.119, "c": 6.406}, "sites": [["Pd", "1a", 0, 0, 0], ["Pd", "1d", 0.5, 0.5, 0.5], ["Zn", "1b", 0, 0, 0.5], ["Al", "4i", 0, 0.5, 0.2303]], "relaxed_in": "r²SCAN", "starting_structure": "a calculated one from the Alexandria database"}, "ground_state": {"method": "r²SCAN", "program": "dft", "energy_above_hull_meV_per_atom": 60, "magnetic_order": "none"}, "notes_on_the_results": {"notes": ["The free electrons' plasma energy is 6.84 eV (6.9 across c and 6.7 along c). The mean ε₁ first rises through zero at 1.90 eV, but with an ε₂ of 15 that is too damped to count as a plasmon. The lowest zero that is sharp, or has little loss, is the plasmon at 16.59 eV.", "Up to 8 eV, the mean ε₂ of the transitions between bands has a local peak of 20 at 2.4 eV. It is already over 1 at 0.3 eV, the lowest energy that is looked at, so no onset is given. A clear window, in which it stays under 1 just above the plasmon, is looked for only where the plasmon lies under 5 eV.", "At 633 nm, by axis, ε is 1.3 + 13i across c and 0.20 + 22i along c. Depending on the polarisation, it reflects 44% across c and 55% along c, a contrast of 10 points by the unrounded values.", "Between 0.5 and 5 eV, a small sphere of it in water absorbs with its most prominent peak at 1.79 eV, where its cross-section for each volume is 16 μm² per μm³ and ε is −3.7 + 11i for the polarisation that absorbs most. By 5 eV that cross-section has risen further, to 92. The sphere's plasmon needs ε₁ near −3.5 and a small ε₂.", "From 1.98 eV to 2.36 eV, ε₁ is negative for one polarisation and positive for another, and that is the widest of several such stretches. But to count as hyperbolic it has to be larger in size than ε₂ in both, and no such range is 0.05 eV wide. Within that stretch it comes nearest at 2.19 eV, where ε is 3.1 + 18i across c and −3.8 + 22i along c."]}, "run_times": {"this_property": ["r²SCAN single point with independent-particle optics (7 atoms, 576 k-points, 76 bands, k·p interpolation between the k-points): 46 s on 4 vCPUs (AMD EPYC)."]}}